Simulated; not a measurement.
{"formula": "Al2(B3O7)(OH)", "space_group": "Pnma", "property": "surface energy and band edges", "of": {"face": "(0 1 1)", "termination": "Al, with H at 0.10 Å beneath it as cut"}, "method": {"name": "r²SCAN on a slab, with HSE06 for the band edges that are marked so", "program": "dft", "known_error": "In our tests on ten faces, ionisation energies were on average 0.4 eV off in HSE06 and 0.8 in r²SCAN, and up to 1.1 and 1.7 too low (MgO), and seven faces' affinities 0.3 and 0.4 eV off on average, and up to 0.9 and 1.2; the surface energy is untested."}, "notes": ["The band edges are the crystal's own, and leave out the face's states in the gap.", "The cut breaks 7.7 Al–O (1.75 to 1.87 Å) bonds per nm², besides 3.9 H···O (2.16 Å) hydrogen bonds, for the two new faces together.", "The slab is bare and stoichiometric. A learned potential (PET-OMat) chose its cut and starting positions, from which r²SCAN relaxed it, with its middle held. A reconstruction may have been missed.", "The remaining notes are on the crystal's structure and ground state.", "The gap in r²SCAN is typically 20 to 30% too narrow, by our tests."], "caution": "Some of these results are doubtful; see the notes after them.", "values": {"surface_energy_J_per_m2": 1.07, "ionisation_energy_eV": 8.74, "electron_affinity_eV": 2.55, "ionisation_energy_hse06_eV": 9.59, "electron_affinity_hse06_eV": 2.32, "gap_at_face_eV": 5.0, "filled_surface_states_above_valence_top_eV": 1.19, "tensile_surface_stress_averaged_over_directions_N_per_m": 1.7, "outer_atoms_move_out_from_slab_middle_A": {"Al": -1.11}}, "structure": {"cell": {"a": 7.526, "b": 10.529, "c": 8.831}, "sites": [["Al", "8d", 0.0603, 0.1147, 0.067], ["H", "4c", 0.3255, 0.25, 0.3126], ["B", "4c", 0.2674, 0.25, 0.8356], ["B", "8d", 0.2442, 0.0187, 0.7964], ["O", "4c", 0.178, 0.25, 0.9699], ["O", "4c", 0.4252, 0.25, 0.3815], ["O", "8d", 0.1179, 0.007, 0.9104], ["O", "8d", 0.1858, 0.6386, 0.2659], ["O", "8d", 0.2055, 0.0824, 0.2168]], "relaxed_in": "r²SCAN", "starting_structure": "a measured one from the Crystallography Open Database", "slab": {"atoms": 168, "thickness_A": 20.3, "surface_cell": {"a": 7.53, "b": 13.74, "gamma": 90.0}}}, "ground_state": {"method": "r²SCAN", "program": "dft", "energy_above_hull_meV_per_atom": 1, "magnetic_order": "none"}, "notes_on_the_results": {"notes": ["Relaxing forms new H–O bonds of 0.97 Å.", "It moves H atoms by up to 1.5 Å, so the values are of a face that has rearranged, and may no longer end as it was cut.", "The gap is wider than any in our tests, so the band edges may be off by more than in those."]}, "run_times": {"this_property": ["The learned potential PET-OMat, first guess at the structure, which DFT may not use (56 atoms): 13 s on 4 vCPUs (AMD EPYC).", "The learned potential PET-OMat, screening and relaxations of candidate slabs, 4 runs: from 4.7 min (at most 128 atoms, 1 face) to 22 min (at most 200 atoms, 6 faces) on 16 vCPUs (AMD EPYC), summing to 51 min.", "r²SCAN relaxation in a fixed cell (112 atoms, 4 k-points, cell with vacuum, 7 steps): 1.7 min on 16 vCPUs (AMD EPYC).", "r²SCAN single point, 2 runs: 30 s (56 atoms, 24 k-points) and 2.0 min (112 atoms, 6 k-points, cell with vacuum) on 4 vCPUs.", "r²SCAN relaxation in a fixed cell, 5 runs (cell with vacuum): from 39 s (112 atoms, 6 k-points, 9 steps) to 2.4 min (168 atoms, 6 k-points, 7 steps) on 16 vCPUs, summing to 7.0 min.", "r²SCAN single point, 9 runs: from 14 s (112 atoms, 2 k-points, cell with vacuum) to 46 s (168 atoms, 6 k-points, cell with vacuum) on 16 vCPUs, summing to 4.1 min.", "r²SCAN single point (56 atoms, 18 k-points): 39 s on 4 vCPUs (Intel Xeon).", "r²SCAN single point with band energies, 3 runs (168 atoms, 6 k-points, bands at 14 k-points, cell with vacuum): 55 s to 2.4 min each on 16 vCPUs, summing to 4.5 min.", "r²SCAN single point with band energies, 2 runs (56 atoms, bands at 1 k-point): 36 s (8 k-points) and 40 s (12 k-points) on 4 vCPUs (Intel Xeon).", "HSE06 single point with band energies (56 atoms, 8 k-points, bands at 1 k-point): 32 s on 16 vCPUs (Intel Xeon).", "HSE06 single point, 3 runs (112 atoms, cell with vacuum): from 57 s (2 k-points) to 3.3 min (4 k-points) on 16 vCPUs, summing to 6.3 min.", "Together these used 20 vCPU-hours.", "These runs were for 3 cuts of its faces together."]}}